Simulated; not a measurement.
{"formula": "AgC3N2H6S", "space_group": "P-1", "property": "spin–orbit splittings at the band edges", "method": {"name": "r²SCAN with spin–orbit coupling", "program": "dft", "known_error": "In our tests on 11 semiconductors with no atom heavier than tellurium, r²SCAN's split-off energies were typically 5% under the measured ones (in Carrier and Wei, arXiv:cond-mat/0403409), while its gaps are usually too narrow, and its spin splittings have had only one test against measurement (Sakano et al., arXiv:1205.3005)."}, "notes": ["The bands, and so the gap, were made self-consistent with spin–orbit coupling, with no atom moved.", "The crystal has an inversion, which with time reversal keeps every level twofold, so no band's spins are split.", "Coordinates of k are in the reciprocal axes of the conventional cell.", "The remaining notes are on the crystal's structure and ground state.", "r²SCAN+rVV10 puts Cu's and Ag's filled d levels too high, so such a compound's gap is typically 0.6 to 1.1 eV too narrow, and can close."], "values": {"r²SCAN_gap_without_the_coupling_eV": 3.46, "r²SCAN_gap_with_the_coupling_eV": 3.44, "valence_top_at": "zone-boundary point k = (0.5, 0, 0)", "conduction_bottom_at": "zone-boundary point k = (0, 0.5, 0)", "valence_spin_splitting_meV": 0, "valence_spin_splitting_coefficient_α_eV_Å": 0, "conduction_spin_splitting_meV": 0, "conduction_spin_splitting_coefficient_α_eV_Å": 0}, "structure": {"cell": {"a": 5.909, "b": 6.994, "c": 7.371, "alpha": 73.72, "beta": 70.31, "gamma": 81.85}, "sites": [["Ag", "2i", 0.0287, 0.1491, 0.1051], ["C", "2i", 0.3915, 0.7541, 0.1337], ["C", "2i", 0.4621, 0.0629, 0.4116], ["C", "2i", 0.4997, 0.7169, 0.6337], ["N", "2i", 0.2424, 0.6766, 0.6912], ["N", "2i", 0.3988, 0.2592, 0.9345], ["H", "2i", 0.1904, 0.7002, 0.5679], ["H", "2i", 0.2215, 0.5295, 0.7613], ["H", "2i", 0.2708, 0.0466, 0.4383], ["H", "2i", 0.3956, 0.3421, 0.4953], ["H", "2i", 0.4381, 0.9907, 0.7216], ["H", "2i", 0.4358, 0.3632, 0.242], ["S", "2i", 0.0977, 0.7668, 0.2354]], "relaxed_in": "r²SCAN+rVV10", "starting_structure": "a measured one from the Crystallography Open Database"}, "ground_state": {"method": "r²SCAN+rVV10", "program": "dft", "energy_above_hull_meV_per_atom": 168, "magnetic_order": "none"}, "notes_on_the_results": {"notes": ["Without the coupling, neither edge is a threefold level that lies clear of the other bands, so no split-off energy is given.", "The remaining notes are on the crystal's structure and ground state.", "Its volume ends 6% smaller than in the measured structure from which it began. The calculation leaves out thermal and zero-point expansion."]}, "run_times": {"this_property": ["r²SCAN single point (26 atoms, 36 k-points): 14 s on 4 vCPUs (AMD EPYC).", "r²SCAN single point (26 atoms, 175 k-points): 17 s on 16 vCPUs (AMD EPYC).", "r²SCAN single point with band energies, 2 runs (26 atoms, 36 k-points): 8 s (bands at 156 k-points) and 10 s (bands at 59 k-points) on 16 vCPUs (AMD EPYC).", "r²SCAN+SOC single point with band energies (26 atoms, 36 k-points, with a search for the band edges over many further k-points): 13 s on 16 vCPUs (AMD EPYC).", "Together these used 14 vCPU-minutes."]}}